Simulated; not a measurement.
{"formula": "RaSrPdO2F2", "space_group": "I4mm", "property": "electric field gradients and quadrupole couplings", "method": {"name": "r²SCAN", "program": "dft", "known_error": "In our tests on 74 crystals, 83 quadrupole couplings of various elements lay typically 10% from the measured ones, and within 25% four times in five, though small ones can be far off."}, "notes": ["The gradients are for atoms at rest. Vzz is the tensor's principal value of largest size. A coupling is the size of eQVzz/h, for the isotope's tabulated quadrupole moment Q (Stone, IAEA, INDC(NDS)-0833, 2021).", "We haven't compared a gradient at Ra with measurement, so the known error doesn't cover it.", "The values leave out spin–orbit coupling.", "The remaining notes are on the crystal's structure and ground state.", "Nearly all the compounds of Ra from which the hull is built are copies of like elements' compounds, so a missing competing phase is likelier than usual."], "caution": "Some of these results are doubtful; see the notes after them.", "values": {"sites": {"Ra": {"Vzz_1e21_V_per_m2": -36.0, "asymmetry": 0.0}, "Sr": {"Vzz_1e21_V_per_m2": -0.87, "asymmetry": 0.0, "isotope": "87Sr", "quadrupole_coupling_size_MHz": 6.38, "highest_NQR_line_MHz": 1.06}, "Pd": {"Vzz_1e21_V_per_m2": null}, "O": {"Vzz_1e21_V_per_m2": 16.4, "asymmetry": 0.19, "Vzz_axis": "at right angles to c (towards a neighbouring Pd)", "isotope": "17O", "quadrupole_coupling_size_MHz": 10.2, "highest_NQR_line_MHz": 3.03}, "F": {"Vzz_1e21_V_per_m2": -1.31, "asymmetry": 0.61}}}, "structure": {"cell": {"a": 4.11, "c": 13.838}, "sites": [["Ra", "2a", 0, 0, 0], ["Sr", "2a", 0, 0, 0.2706], ["Pd", "2a", 0, 0, 0.6384], ["O", "4b", 0, 0.5, 0.1512], ["F", "4b", 0, 0.5, 0.3751]], "relaxed_in": "r²SCAN", "starting_structure": "a guess, made by putting other elements into another crystal's structure, with its cell estimated from like compounds, by learned potentials and a fit to DFT's volumes"}, "ground_state": {"method": "r²SCAN", "program": "dft", "energy_above_hull_meV_per_atom": 88, "magnetic_order": "none"}, "notes_on_the_results": {"notes": ["In 10²¹ V/m², Vzz comes out as −11.2 (asymmetry 0.00) at Pd. That isn't given as a value, since it's what is left of large parts that cancel, on which our codes have disagreed.", "By Löwdin's projections, O's p orbital along the axis of Vzz holds 1.40 electrons, and the two across it 1.78 each on average. These counts move charge from anions to cations, so they compare only between sites with like neighbours, and to about 0.03 electron. In our tests such counts followed large changes of a gradient, but not always those of about 10%.", "At Ra, Sr and F, a coarser mesh of k-points may change the gradient by up to a quarter, or by 0.04 × 10²¹ V/m² where it is small.", "The remaining notes are on the crystal's structure and ground state.", "Spin–orbit coupling takes the ground state's density of states at the Fermi level from 0.26 to 0.20 per eV per atom."]}, "run_times": {"this_property": ["r²SCAN single point with electric field gradients (7 atoms, 3,200 k-points): 24 s on 16 vCPUs (Intel Xeon).", "r²SCAN single point with electric field gradients (7 atoms, 1,728 k-points): 53 s on 4 vCPUs (Intel Xeon).", "r²SCAN single point (7 atoms, 800 k-points): 36 s on 4 vCPUs (Intel Xeon).", "Together these used 12 vCPU-minutes."]}}